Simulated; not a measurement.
{"formula": "Mn3PdO8", "space_group": "R-3m", "property": "magnetic ordering temperature, exchange couplings and magnons", "method": {"name": "r²SCAN+U+rVV10 (U = 1.7 eV on Mn) fit to collinear orders' energies, with a classical Monte Carlo", "program": "The DFT code and UppASD 6.0.2", "known_error": "On oxides and fluorides with a U it was mostly too low, and came within a quarter of the measured ordering temperature for 7 of 9 in our first test but only 1 of 11 in a second, where it gave 0.1 to 2 times the measured one, and it was far too high for a ferromagnetic iodide."}, "notes": ["These values belong to the calculated collinear order, which may well not be the real one, and another order would have others.", "The couplings are from the energies of collinear orders, with the relaxed crystal held. 17 runs were made, in cells of up to 24 atoms. The k-meshes have 32 to 64 points.", "The model leaves out anisotropy, which can hold a collinear order against a small gain.", "The Curie–Weiss temperature is much rougher than an ordering temperature, and can have the wrong sign where couplings compete.", "A coupling's neighbours are the number of such pairs that an atom of its first site has, on average.", "With the same couplings, quantum spins S would have mean-field and Curie–Weiss temperatures (S + 1)/S times as large as these classical ones.", "With a U the couplings and magnons may still be too strong. Classical spins order too low, which can hide that in the temperature.", "The remaining notes are on the crystal's structure and ground state.", "In our tests on oxides, the gap in r²SCAN with a U missed measured ones by 0.5 eV on average, and was about as often too wide as too narrow.", "r²SCAN+U+rVV10 can choose the wrong magnetic order, or give one to a crystal that really has none."], "caution": "The crystal's structure or ground state is in some doubt; see the notes after the results.", "values": {"curie_temperature_K": null, "mean_field_temperature_K": null, "curie_weiss_temperature_K": 61, "model_keeps_the_order": false, "magnon_bandwidth_meV": null, "mean_spins_with_what_they_induce_μB": {"Mn": 3.0}, "chief_couplings": [{"pair": "Mn–Mn", "distance_Å": 2.91, "neighbours": 4, "J_meV": 5.77}, {"pair": "Mn–Mn", "distance_Å": 5.04, "neighbours": 4, "J_meV": 0.64}, {"pair": "Mn–Mn", "distance_Å": 5.53, "neighbours": 4, "J_meV": -0.15}, {"pair": "Mn–Mn", "distance_Å": 5.53, "neighbours": 2, "J_meV": -0.1}, {"pair": "Mn–Mn", "distance_Å": 5.82, "neighbours": 2, "J_meV": -1.97}, {"pair": "Mn–Mn", "distance_Å": 5.82, "neighbours": 4, "J_meV": -1.44}, {"pair": "Mn–Mn", "distance_Å": 6.25, "neighbours": 8, "J_meV": 0.09}]}, "structure": {"cell": {"a": 5.818, "c": 13.163}, "sites": [["Mn", "9d", 0.5, 0, 0.5], ["Pd", "3b", 0, 0, 0.5], ["O", "6c", 0, 0, 0.2384], ["O", "18h", 0.1604, 0.8396, 0.0937]], "relaxed_in": "r²SCAN+U+rVV10 (U = 1.7 eV on Mn)", "starting_structure": "a calculated one, made by putting other elements into a structure from the Materials Project or the Crystallography Open Database and relaxing it with the learned potential PET-OMat"}, "ground_state": {"method": "r²SCAN+U+rVV10", "program": "dft", "energy_above_hull_meV_per_atom": 81, "magnetic_order": "ferromagnetic", "kind_of_order_is_decided_in_this_method": false}, "notes_on_the_results": {"notes": ["They are fitted to E = −Σ J e·e over pairs of unit vectors, so a positive J favours parallel spins. There are 8 couplings, out to 6.2 Å, which take in those of longer bonds. Of the couplings, 1 is too small to tell from none, and taken as none. The fit misses the energies by 0.03 meV per spin, where those energies span 18 meV per spin.", "All of one atom's couplings add up to: Mn +15.8 meV.", "Cooled in UppASD, the model ends in a spiral with a period of about 9.4 Å, 0.48 meV per spin below this order. That gain is 5.7% of the cooled state's energy. In that state the Mn–Mn pairs at 2.91 Å that are parallel in this order have a mean cosine of +0.83, and the Mn–Mn pairs at 5.82 Å that are parallel in this order have a mean cosine of +0.41.", "In a classical Monte Carlo (UppASD) the cooled state orders at 7.3 K, against 65 K in mean field. Since that state isn't the collinear order that was calculated, neither of its temperatures is given as a value.", "The remaining notes are on the crystal's structure and ground state.", "The magnetic order is undecided, since the lowest states are too close to rank with confidence.", "The gap depends on the order: in r²SCAN+U+rVV10 and on the same k-points, another state, with opposed spins and no net moment, has a gap that is 0.13 eV wider."]}, "run_times": {"this_property": ["r²SCAN+U+rVV10 single point, 4 runs (spin-polarised): from 9 s (12 atoms, 4×4×4 k-mesh) to 16 s (24 atoms, 32 k-points) on 4 vCPUs (AMD EPYC), summing to 50 s.", "r²SCAN+U+rVV10 single point, 13 runs (24 atoms, spin-polarised): from 7 s (32 k-points) to 14 s (36 k-points) on 16 vCPUs (AMD EPYC), summing to 2.3 min.", "UppASD, classical Heisenberg Monte Carlo temperature scan with the model's ground state (3 spins and 42 couplings per cell, supercells of some thousands of spins): 21 s on 16 vCPUs (Intel Xeon).", "Together these used 45 vCPU-minutes."]}}